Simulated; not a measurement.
{"formula": "CaV4O8", "space_group": "Cm", "property": "refractive index and optical absorption", "method": {"name": "r²SCAN+U by independent particles, moved to HSE06's gap, without excitons, local fields, phonons or spin–orbit coupling", "program": "dft", "known_error": "We have no test on magnets, and in our tests on 54 other crystals with direct gaps over 1.2 eV, it missed the refractive index measured below the gap by 3% on average."}, "notes": ["HSE06 can hold up moments and open a false gap in a compound that is really a metal, as many with one d electron or a mixed valence are.", "The onsets share the error of HSE06's gap. In our tests on seven magnetic oxides of Ti or V, HSE06's gap was 0.9 to 2.2 eV wider than the measured one.", "The remaining notes are on the crystal's structure and ground state.", "In our tests on oxides, the gap in r²SCAN with a U missed measured ones by 0.5 eV on average, and was about as often too wide as too narrow.", "r²SCAN+U can choose the wrong magnetic order, or give one to a crystal that really has none."], "caution": "Some of these results are doubtful; see the notes after them.", "values": {"refractive_index_at_long_wavelengths": 2.65, "electronic_permittivity": 7.02, "refractive_index_at_589_nm": 2.36, "refractive_index_at_589_nm_by_polarisation": {"at 14° from a": 1.94, "along b": 1.91, "at 28° from c": 3.1}, "birefringence_at_long_wavelengths": 0.155, "birefringence_at_589_nm": 1.181, "abbe_number": null, "onset_of_direct_absorption_at_1_per_μm_eV": 1.46, "onset_above_band_gap_eV": 0.17, "onset_of_direct_absorption_at_10_per_μm_eV": 1.58, "direct_absorption_at_589_nm_per_μm": 19, "efficiency_of_an_ideal_solar_cell_0.5_μm_thick_by_direct_absorption_percent": 27.5}, "structure": {"cell": {"a": 13.372, "b": 3.05, "c": 9.627, "beta": 132.2}, "sites": [["Ca", "2a", 0, 0, 0], ["V", "2a", 0.0711, 0, 0.7315], ["V", "2a", 0.2614, 0, 0.4063], ["V", "2a", 0.576, 0, 0.421], ["V", "2a", 0.7708, 0, 0.0886], ["O", "2a", 0.2099, 0, 0.5372], ["O", "2a", 0.2714, 0, 0.9575], ["O", "2a", 0.2433, 0, 0.1955], ["O", "2a", 0.5843, 0, 0.6204], ["O", "2a", 0.5657, 0, 0.8818], ["O", "2a", 0.6105, 0, 0.247], ["O", "2a", 0.8758, 0, 0.529], ["O", "2a", 0.9507, 0, 0.282]], "relaxed_in": "r²SCAN+U (U = 1 eV on V)", "starting_structure": "a calculated one from the Materials Project"}, "ground_state": {"method": "r²SCAN+U", "program": "dft", "energy_above_hull_meV_per_atom": 99, "magnetic_order": "antiferromagnetic", "kind_of_order_is_decided_in_this_method": false}, "notes_on_the_results": {"notes": ["Every transition is moved up by 0.99 eV, which makes the least direct gap 1.45 eV, as in HSE06. The band gap in HSE06 is 1.29 eV, and without phonons nothing is absorbed between the two.", "The transition across r²SCAN+U's least direct gap is forbidden or nearly so: its Kane energy 2|p|²/m is under 0.01 eV. No transition at that point up to 3.0 eV higher has a mean Kane energy of 1 eV.", "The polarisations' onsets lie close together: their spread, from where one reaches 1 per μm to where all do, is 0.05 eV.", "Up to 8 eV, the mean ε₂, smoothed, has peaks of 6.2 at 1.7 eV, 6.1 at 2.0 eV, 4.2 at 2.6 eV and 4.5 at 5.6 eV.", "Light of 589 nm lies above the direct gap, so the index there is the real part of a complex one, which we haven't tested and which can change fast with the wavelength. The mean index doesn't rise from 656 nm to 486, where it is 2.86 and 2.68, so it has no Abbe number.", "Sunlight (AM1.5G) offers 36.0 mA/cm² above the band gap of 1.29 eV, of which a film 500 nm thick on a mirror, with no reflection at its front, absorbs 30.1 by direct transitions. With only the radiative loss of a perfect absorber with that gap, a film's efficiency would be 27.5%. That is as uncertain as the absorption near the edge.", "The shift exceeds the gap that it corrects, so the strength of the absorption near the edge is uncertain. Where that absorption is strong, the index is uncertain too, even at long wavelengths. In a magnet one shift for all transitions is crude, and those within an ion's own shell, which colour many such crystals, are missing.", "The remaining notes are on the crystal's structure and ground state.", "The crystal's relaxation moved far from the starting structure."]}, "run_times": {"this_property": ["HSE06 single point with band energies (26 atoms, 40 k-points, bands at 7 k-points, spin-polarised): 3.0 min on 16 vCPUs (AMD EPYC).", "r²SCAN+U single point with independent-particle optics, 2 runs (26 atoms, 150 k-points, spin-polarised): 98 s (1 k-point for the optics, 80 empty bands) and 30 min (118 empty bands) on 16 vCPUs (AMD EPYC).", "Together these used 9.2 vCPU-hours."]}}